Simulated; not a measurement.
{"formula": "MnSiS4", "space_group": "C2/m", "property": "band gap and magnetic moments under pressure", "method": {"name": "r²SCAN+rVV10, from cells of slightly less and more volume with the shape and atoms relaxed, at 0 K", "program": "dft", "known_error": "In our tests of r²SCAN on nine mostly stiff crystals without moments, the gap's dE/d ln V was on average 1.0 eV from the measured one and its dE/dP 7 meV per GPa, though a soft crystal's error per GPa can be many times that, and those tests say nothing of a magnet's slopes."}, "notes": ["Its molecules, chains or layers are only weakly bound to one another, so the modulus, and any slope per GPa, is rough.", "The remaining notes are on the crystal's structure and ground state.", "Without a U, the gap in r²SCAN+rVV10 of a compound with moments on an open d shell can be several times too narrow.", "r²SCAN+rVV10 can choose the wrong magnetic order, or give one to a crystal that really has none."], "values": {"gap_slope_with_pressure_meV_per_GPa": -39.3, "gap_slope_with_log_volume_eV": 1.11, "least_direct_gap_slope_with_log_volume_eV": 1.36, "log_moment_slope_with_log_volume": 0.21, "hydrostatic_bulk_modulus_GPa": 28.2}, "structure": {"cell": {"a": 12.881, "b": 3.308, "c": 5.762, "beta": 116.46}, "sites": [["Mn", "2a", 0, 0, 0], ["Si", "2d", 0, 0.5, 0.5], ["S", "4i", 0.1133, 0, 0.4501], ["S", "4i", 0.3867, 0, 0.0608]], "relaxed_in": "r²SCAN+rVV10", "starting_structure": "a calculated one from the Alexandria database"}, "ground_state": {"method": "r²SCAN+rVV10", "program": "dft", "energy_above_hull_meV_per_atom": 40, "band_gap_eV": 0.74, "magnetic_order": "antiferromagnetic"}, "notes_on_the_results": {"notes": ["With 2% less and more volume (steps of 0.02 in ln V), and the shape and atoms relaxed, in the same magnetic order, the pressure changes by +0.63 and −0.50 GPa, which is a bulk modulus of 28.2 GPa. Each 1% of volume changes a by 0.68%, b by 0.09% and c by 0.08%, and the angles too.", "The r²SCAN+rVV10 gap changes by −21 meV when squeezed and by +23 meV when stretched, so dE/d ln V is 1.11 eV and dE/dP is −39.3 meV per GPa.", "The least direct gap changes by −27 meV when squeezed and by +27 meV when stretched, so its dE/d ln V is 1.36 eV and its dE/dP is −48.2 meV per GPa.", "The integral of the spin density's size, which is 0.62 μB per atom, changes by −0.45% when squeezed and by +0.41% when stretched, so d ln m/d ln V is 0.21."]}, "run_times": {"this_property": ["r²SCAN+rVV10 relaxation in a fixed cell, 7 runs (12 atoms, 225 k-points, spin-polarised): from 11 s (1 step) to 23 s (3 steps) on 16 vCPUs (AMD EPYC), summing to 2.1 min.", "r²SCAN+rVV10 single point with band energies, 3 runs (12 atoms, 225 k-points, bands at 64 k-points, spin-polarised): 10 to 12 s each on 16 vCPUs (AMD EPYC), summing to 34 s.", "Together these used 43 vCPU-minutes."]}}